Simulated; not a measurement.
{"material": "amorphous Hf₆₄La₃₆ oxynitride with 13% N", "family": "amorphous high-κ oxides", "design": {"base": "Hf", "second": "La", "second_percent": 36, "third": null, "third_percent": 0, "fourth": null, "fourth_percent": 0, "nitrogen": 13}, "nominal_atomic_percent": {"Hf": 23.63, "La": 13.29, "N": 8.2, "O": 54.88}, "method": "One cell of this glass, which learned potentials quenched from the melt and DFT then relaxed. One cell's values scatter about the glass's. Springs kept the hot anions from pairing. So fast a quench leaves more disorder than a real glass has, and the composition may really crystallise or unmix. VASP then calculated the cells in r²SCAN+rVV10 at one k-point, without spin. A cell counts as relaxed if no force is over 0.15 eV/Å. A learned potential proposes how the ions follow a strain or a field, and directions in which it slides are pinned. That can leave one cell's modulus a fifth too high. The moduli are Voigt's averages, an upper bound. Neighbours are counted within 1.32 times the cation's usual distance to its three nearest anions, and their means are over the cations. The mean bond length averages each kind of bond's median. The formation energy is from the elements' crystals and molecules, whose runs had their own cutoff and k-meshes, with no correction. The electrons' responses are plain r²SCAN's. The spectrum is of independent electrons on a finer mesh, with the empty bands raised by HSE06's shift. Tauc's line is fitted where α is 30,000 to 200,000 per cm, and no gap is given where it ends well below the cells' lowest transitions. The index is at 633 nm, from ε∞ in a finite field, with that spectrum's dispersion.", "check_against_measurements": {"summary": "Against measurements on dense films and bulk glasses of oxides and oxynitrides, this method's mean error, and its root-mean-square error in a change, were: density 1% low and 5% (45 cases); Young's modulus 18% low and 21% (29 cases); index 1% high and 3% (34 cases); dielectric constant κ 3% low and 37% (76 cases); Tauc gap 13% low and 23% (31 cases, and 1 with no value). Over amorphous materials of all sorts, they were 1% high and 2% for 50 bond lengths, and 1% high and 13% for 53 coordination numbers. No formation energy or thermal conductivity was compared.", "properties": {"density": {"bar": "met", "least_change_taken_as_resolved": "12%"}, "Young's modulus": {"bar": "missed, with an error in a change of 21% (23% among films), against a bar of 11% and 64% for predicting no change", "least_change_taken_as_resolved": "26%"}, "refractive index": {"bar": "missed, with an error in a change of 4.1% among films, against a bar of 3.5% and 19% for predicting no change", "least_change_taken_as_resolved": "7%"}, "dielectric constant κ": {"bar": "missed, with an error in a change of 37% (45% among films), against a bar of 15% and 90% for predicting no change", "least_change_taken_as_resolved": "57%"}, "Tauc gap": {"bar": "missed, with an error in a change of 23%, against a bar of 9% and 39% for predicting no change", "least_change_taken_as_resolved": "26%"}, "mean bond length": {"bar": "missed, with an error in a change of 2.7% among films, against a bar of 2% and 22% for predicting no change", "least_change_taken_as_resolved": "4%"}, "mean coordination number": {"bar": "missed, with an error in a change of 13% (15% among films), against a bar of 10% and 69% for predicting no change", "least_change_taken_as_resolved": "17%"}}}, "known_limit": "In the comparison with measurements, five of nine films with much La or Zr had a calculated κ of 1.6 to 1.8 times the measured one, though two of LaLuO₃ had a third too little. So a rise in κ that comes from adding either may not be real.", "atoms_in_the_cell": {"Hf": 24, "La": 14, "N": 8, "O": 57}, "density_g_per_cm3": 8.133, "youngs_modulus_gpa": 121.428, "mean_coordination": 6.289, "mean_bond_length_angstrom": 2.259, "formation_energy_ev_per_atom": -3.516, "static_dielectric_constant": 21.759, "refractive_index": 2.139, "tauc_gap_ev": 4.264, "bulk_modulus_gpa": 115.299, "shear_modulus_gpa": 45.84, "electronic_dielectric_constant": 4.408, "hse06_gap_between_levels_at_gamma_ev": 4.459, "failures": [], "structure_from_the_learned_potential": {"cubic_cell_side_angstrom": 11.436, "positions_angstrom": {"Hf": [[1.239, 8.698, 2.939], [4.589, 8.289, 9.789], [5.524, 4.652, 10.722], [7.316, 11.202, 10.399], [10.124, 10.349, 1.711], [9.905, 7.082, 2.693], [7.126, 8.185, 4.17], [11.385, 1.414, 4.318], [10.906, 11.306, 7.162], [7.188, 5.69, 1.931], [1.212, 2.645, 7.214], [2.976, 5.387, 7.932], [4.736, 0.944, 0.487], [10.751, 5.368, 8.49], [9.315, 4.774, 11.004], [7.06, 9.642, 1.458], [1.882, 0.182, 1.801], [7.426, 9.549, 7.306], [1.453, 8.849, 8.813], [5.208, 3.424, 6.427], [8.616, 11.107, 4.517], [2.726, 2.866, 10.609], [0.209, 3.616, 2.036], [1.891, 10.425, 5.391]], "La": [[3.917, 0.473, 8.183], [1.833, 6.431, 11.333], [4.266, 7.943, 2.229], [8.825, 4.291, 4.797], [4.137, 7.936, 6.178], [8.24, 2.105, 1.861], [9.896, 8.146, 10.329], [10.904, 1.363, 10.306], [1.098, 5.466, 4.714], [7.912, 2.323, 8.23], [5.23, 0.354, 4.384], [4.061, 3.651, 2.596], [10.171, 7.902, 6.334], [7.095, 6.126, 7.951]], "N": [[8.769, 10.161, 0.22], [8.283, 6.461, 3.725], [8.635, 9.425, 3.107], [4.584, 2.905, 0.252], [1.06, 4.564, 7.965], [2.928, 7.307, 8.686], [1.102, 0.723, 6.144], [0.831, 10.789, 3.621]], "O": [[9.761, 3.696, 9.329], [10.135, 3.206, 0.659], [5.422, 0.564, 10.026], [5.701, 6.516, 9.895], [11.276, 10.572, 8.996], [3.209, 9.895, 9.138], [0.133, 0.006, 0.748], [11.079, 5.776, 10.626], [11.274, 7.388, 8.307], [2.589, 8.663, 4.474], [6.438, 3.868, 9.163], [10.784, 1.704, 7.993], [2.681, 6.158, 6.052], [3.781, 10.686, 6.041], [6.694, 7.71, 1.927], [4.855, 2.89, 4.586], [1.962, 4.367, 2.936], [5.324, 7.335, 4.344], [2.042, 7.025, 2.212], [0.794, 9.471, 6.762], [9.375, 10.124, 6.312], [7.398, 4.415, 0.271], [7.66, 7.771, 6.096], [9.782, 0.467, 2.95], [7.628, 11.235, 8.411], [3.879, 0.955, 2.403], [5.711, 1.611, 7.081], [6.904, 10.15, 5.346], [1.928, 1.841, 9.074], [9.842, 5.547, 6.67], [7.246, 3.928, 6.483], [8.971, 6.406, 0.961], [10.191, 2.913, 3.366], [9.803, 1.016, 5.558], [10.897, 5.372, 2.752], [6.63, 0.337, 1.04], [11.012, 8.535, 1.634], [3.502, 4.627, 9.898], [5.207, 5.448, 1.428], [3.73, 7.725, 0.013], [11.288, 7.628, 4.195], [1.115, 1.899, 2.658], [7.353, 1.069, 3.919], [8.804, 6.084, 9.504], [5.706, 9.859, 2.948], [0.496, 3.201, 5.361], [3.256, 3.107, 7.095], [5.71, 8.701, 7.975], [7.345, 3.953, 2.961], [2.745, 0.877, 11.435], [8.466, 1.407, 10.485], [1.36, 3.632, 0.273], [6.085, 9.478, 11.036], [8.636, 8.499, 8.424], [4.921, 5.374, 7.15], [0.842, 8.385, 10.587], [2.582, 9.754, 1.804]]}}, "structure_relaxed_by_dft": {"cubic_cell_side_angstrom": 11.398, "positions_angstrom": {"Hf": [[1.198, 8.738, 2.926], [4.582, 8.272, 9.79], [5.462, 4.641, 10.694], [7.337, 11.163, 10.356], [10.087, 10.336, 1.696], [9.828, 7.093, 2.662], [7.07, 8.175, 4.173], [11.392, 1.452, 4.326], [10.882, 11.274, 7.168], [7.117, 5.676, 1.934], [1.239, 2.656, 7.175], [2.933, 5.34, 7.957], [4.718, 0.899, 0.439], [10.74, 5.317, 8.507], [9.227, 4.778, 10.985], [7.02, 9.615, 1.459], [1.895, 0.22, 1.766], [7.433, 9.524, 7.276], [1.458, 8.827, 8.823], [5.204, 3.459, 6.42], [8.624, 11.086, 4.507], [2.679, 2.804, 10.46], [0.161, 3.558, 1.943], [1.904, 10.395, 5.39]], "La": [[3.966, 0.417, 8.13], [1.834, 6.376, 11.342], [4.225, 7.949, 2.265], [8.831, 4.301, 4.775], [4.065, 7.853, 6.218], [8.162, 2.111, 1.849], [9.889, 8.115, 10.319], [10.886, 1.452, 10.29], [1.251, 5.588, 4.361], [7.873, 2.329, 8.222], [5.249, 0.393, 4.406], [4.079, 3.571, 2.533], [10.187, 7.851, 6.346], [7.067, 6.143, 7.93]], "N": [[8.735, 10.097, 0.214], [8.228, 6.441, 3.708], [8.62, 9.375, 3.086], [4.556, 2.858, 0.189], [1.102, 4.394, 8.288], [2.938, 7.289, 8.685], [1.119, 0.737, 6.13], [0.827, 10.771, 3.615]], "O": [[9.665, 3.678, 9.309], [9.973, 3.194, 0.675], [5.46, 0.566, 9.952], [5.695, 6.508, 9.866], [11.218, 10.506, 8.99], [3.22, 9.854, 9.144], [0.126, 0.053, 0.752], [11.026, 5.727, 10.683], [11.292, 7.321, 8.323], [2.532, 8.6, 4.484], [6.333, 3.855, 9.09], [10.788, 1.722, 7.97], [2.468, 6.128, 6.133], [3.803, 10.611, 6.003], [6.624, 7.69, 1.938], [4.776, 2.917, 4.599], [1.98, 4.407, 2.471], [5.278, 7.298, 4.373], [2.031, 7.018, 2.303], [0.823, 9.443, 6.774], [9.38, 10.082, 6.278], [7.324, 4.389, 0.278], [7.664, 7.75, 6.083], [9.763, 0.48, 2.948], [7.676, 11.215, 8.369], [3.892, 0.96, 2.38], [5.706, 1.602, 6.976], [6.911, 10.138, 5.338], [2.038, 1.68, 8.945], [9.904, 5.498, 6.654], [7.239, 3.964, 6.464], [8.872, 6.415, 0.945], [10.18, 2.917, 3.362], [9.798, 1.034, 5.563], [10.838, 5.362, 2.655], [6.614, 0.325, 1.049], [10.976, 8.518, 1.604], [3.444, 4.666, 9.979], [5.137, 5.424, 1.412], [3.72, 7.685, 0.048], [11.224, 7.594, 4.163], [1.151, 1.919, 2.671], [7.353, 1.089, 3.925], [8.803, 6.067, 9.456], [5.699, 9.826, 2.99], [0.632, 3.274, 5.301], [3.279, 3.188, 7.137], [5.701, 8.696, 7.957], [7.251, 3.941, 2.963], [2.753, 0.819, 11.346], [8.417, 1.426, 10.485], [1.101, 3.195, 0.075], [6.027, 9.468, 11.019], [8.639, 8.471, 8.402], [4.867, 5.44, 7.087], [0.865, 8.331, 10.598], [2.565, 9.738, 1.784]]}}, "run_times": ["melt and quench on the learned potential PET-MAD-S 1.6 (with VASP's single points, to correct its pressure), 6 runs (95 to 103 atoms): 8,740 to 11,144 s each on 4 vCPUs (AMD EPYC).", "r²SCAN+rVV10 relaxation in VASP, 6 runs (95 to 103 atoms): 764 to 3,774 s each on 16 vCPUs (AMD EPYC, Intel Xeon).", "r²SCAN response to a field in VASP, 4 runs (95 to 103 atoms): 1,584 to 3,438 s each on 16 vCPUs (AMD EPYC, Intel Xeon).", "r²SCAN+rVV10 force constants in VASP, 4 runs (95 to 103 atoms): 1,071 to 1,984 s each on 16 vCPUs (AMD EPYC).", "r²SCAN+rVV10 elastic constants in VASP, 6 runs (95 to 103 atoms): 1,232 to 4,653 s each on 16 vCPUs (AMD EPYC, Intel Xeon).", "HSE06 levels in VASP, 4 runs (95 to 103 atoms): 333 to 595 s each on 16 vCPUs (AMD EPYC, Intel Xeon).", "r²SCAN optical spectrum in VASP, 4 runs (95 to 103 atoms): 1,109 to 1,623 s each on 16 vCPUs (AMD EPYC)."]}